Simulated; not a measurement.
{"formula": "Ce2BeS4", "space_group": "P2_1/m", "property": "relaxed structure and formation energy", "method": {"name": "r²SCAN", "program": "dft", "known_error": "On compounds other than oxides and halides in our tests, it missed measured formation enthalpies by 0.06 eV per atom and volumes by 1.6% on average. Its competing phases and elements may have used any of our builds. Put on one zero, their energies agreed within 0.13 meV per atom in nine of ten, but about one magnetic run in fifty ended in another state."}, "notes": ["A learned potential took the relaxation's first steps, and DFT finished it. No distortion of lower symmetry was looked for, except any that an order of spins or orbitals brings, so the crystal may be unstable against one.", "The hull is built from a list of measured and predicted phases of these elements, in the same method. Most of those were relaxed by a learned potential and then loosely by DFT, which in a few left the potential's cell as it was.", "A label such as Ce1 counts that element's sites, in the structure's order.", "The formation energy is relative to fcc Ce, hcp Be and orthorhombic S₈.", "Our list of phases has no other structure of this formula, so none was compared.", "r²SCAN leaves the 4f electron of trivalent Ce at the Fermi level, which can make an insulator a metal. A partly filled 4f shell has several states in r²SCAN, and a calculation can end in one that is up to 0.1 eV per atom above the lowest.", "Its gap is called direct or indirect in the zone of the magnetic cell, which is twice as large as the crystal's primitive cell and folds its bands.", "Beside the open 4f shell of trivalent Ce, Eu or Yb, the gap in r²SCAN usually opens at the 4f levels, and was 4 to 8 times too narrow in our tests on five oxides.", "r²SCAN can choose the wrong magnetic order, or give one to a crystal that really has none.", "The moment on Ce is the spin alone, without the orbital moment, which opposes the spin and is usually larger."], "structure": {"cell": {"a": 6.304, "b": 6.376, "c": 7.914, "beta": 108.41}, "sites": [["Ce", "2e", 0.2226, 0.25, 0.0523], ["Ce", "2e", 0.2656, 0.25, 0.5684], ["Be", "2e", 0.7716, 0.25, 0.1994], ["S", "2e", 0.5751, 0.25, 0.3739], ["S", "2e", 0.5938, 0.25, 0.9211], ["S", "4f", 0.0057, -0.0008, 0.7403]], "relaxed_in": "r²SCAN", "before_relaxation": {"source": "a calculated one from the Alexandria database", "space_group": "P2_1/m", "cell": {"a": 6.297, "b": 6.311, "c": 7.778, "beta": 108.05}, "sites": [["Ce", "2e", 0.2254, 0.25, 0.0548], ["Ce", "2e", 0.2587, 0.25, 0.5666], ["Be", "2e", 0.7681, 0.25, 0.1961], ["S", "2e", 0.5777, 0.25, 0.3778], ["S", "2e", 0.5894, 0.25, 0.9159], ["S", "4f", 0.005, 0.0003, 0.7438]]}}, "values": {"formation_energy_eV_per_atom": -2.024, "energy_above_hull_meV_per_atom": 55, "cohesive_energy_eV_per_atom": 5.39, "band_gap_eV": 0.33, "gap_is_direct": false, "least_direct_gap_eV": 0.34, "density_g_per_cm3": 4.59, "volume_Å3_per_atom": 21.56, "magnetic_order": "antiferromagnetic", "kind_of_order_is_decided_in_this_method": true, "net_moment_μB_per_formula_unit": 0.0, "dimensions_of_bonding": 3, "is_polar": false, "nearest_neighbours_Å": {"Be–S": 2.07, "Ce–S": 2.8}, "neighbours": {"Ce1": "8 S (6 at 2.80 to 2.96 and 2 at 3.38 Å) and 1 Be at 3.28 Å [1 more S at 3.77 Å]", "Ce2": "8 S (6 at 2.84 to 2.96 and 2 at 3.33 Å)", "Be": "4 S (2 at 2.07 and 2 at 2.13 Å) [BeS₄ tetrahedron, angles 100 to 117°]", "S1": "1 Be at 2.13 Å and 4 Ce (1 at 2.80, 1 at 2.84 and 2 at 3.33 Å)", "S2": "1 Be at 2.13 Å and 4 Ce (1 at 2.84, 1 at 2.90 and 2 at 3.38 Å)", "S3": "1 Be at 2.07 Å and 4 Ce (1 at 2.90, 1 at 2.91 and 2 at 2.96 Å)"}, "shortest_distances_of_other_pairs_Å": {"Ce–Ce": 3.92}, "lowest_mixture_of_other_formulas": [{"formula": "Ce2S3", "space_group": "Pnma", "share_of_atoms": 0.714, "formation_energy_eV_per_atom": -2.422, "structure_is_from": "the Materials Project"}, {"formula": "BeS", "space_group": "F-43m", "share_of_atoms": 0.286, "formation_energy_eV_per_atom": -1.222, "structure_is_from": "the Materials Project"}], "energy_above_that_mixture_meV_per_atom": 55}, "notes_on_the_results": {"notes": ["Through its 8 S, Ce1 shares faces with 2 Ce, edges with 6 Ce and 4 Be, and corners with 6 Ce. Through its 8 S, Ce2 shares faces with 2 Ce, edges with 6 Ce and 3 Be, and corners with 6 Ce and 2 Be. Through its 4 S, Be shares edges with 7 Ce, and corners with 2 Ce.", "In its magnetic order, a distortion strains the crystal by up to 0.2% and shifts atoms by up to 0.02 Å, which is averaged out in the structure that is given. Before that averaging, Ce1 has 8 S (6 at 2.80 to 2.97 and 2 at 3.33 to 3.42 Å); Ce2 has 8 S at 2.84 to 3.36 Å."]}, "run_times": {"relaxation_and_ground_state": ["The learned potential PET-MAD, first guess at the structure, which DFT may not use (14 atoms): 13 s on 4 vCPUs (Intel Xeon).", "r²SCAN single point, 7 runs (14 atoms, spin-polarised): from 2.7 min to 6.3 min (both of those: 60 k-points, light settings) on 4 vCPUs (Intel Xeon), summing to 32 min.", "r²SCAN single point, 22 runs (spin-polarised): from 37 s (14 atoms, 72 k-points, light settings) to 34 min (28 atoms, 80 k-points) on 16 vCPUs, summing to 1.7 h.", "r²SCAN relaxation, 7 runs (spin-polarised): from 3.7 min (14 atoms, 160 k-points, 2 steps) to 18 min (14 atoms, 60 k-points, 10 steps) on 16 vCPUs (Intel Xeon), summing to 54 min.", "r²SCAN relaxation (28 atoms, 40 k-points, spin-polarised, 9 steps): 33 min on 32 vCPUs (Intel Xeon).", "r²SCAN single point (14 atoms, 60 k-points, light settings): 13 s on 4 vCPUs (Intel Xeon).", "r²SCAN single point, 9 runs (28 atoms, spin-polarised): from 31 s (36 k-points, light settings) to 2.6 min (80 k-points) on 16 vCPUs (Intel Xeon), summing to 7.7 min.", "r²SCAN relaxation (28 atoms, 40 k-points, spin-polarised, 5 steps): 1.9 min on 16 vCPUs (Intel Xeon).", "r²SCAN relaxation, with its SCF unconverged, 2 runs (14 atoms, 60 k-points, spin-polarised): 2.5 to 4.1 min each on 16 vCPUs (Intel Xeon).", "r²SCAN single point with band energies, 3 runs (28 atoms, 80 k-points, spin-polarised): from 1.9 min (bands at 30 k-points) to 2.6 min (bands at 38 k-points) on 16 vCPUs (Intel Xeon), summing to 7.2 min.", "Together these used 68 vCPU-hours."]}}